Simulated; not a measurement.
{"formula": "Sr3LaNi2O8", "space_group": "Amm2", "property": "magnetic moments under pressure", "method": {"name": "r²SCAN+U (U = 2.4 eV on Ni), from cells of slightly less and more volume with the shape and atoms relaxed, at 0 K", "program": "dft", "known_error": "In our tests of r²SCAN on three strongly magnetic metals, the net moment's fall with pressure was within 12% of the measured one in two of them, but three times too small in YFe₂, and in 29 crystals whose d ln m/d ln V was 1 or more, another meta-GGA found no magnetic order in half, and typically differed by a factor of two in the rest."}, "notes": ["The remaining notes are on the crystal's structure and ground state.", "r²SCAN+U can choose the wrong magnetic order, or give one to a crystal that really has none."], "caution": "The crystal's structure or ground state is in some doubt; see the notes after the results.", "values": {"log_moment_slope_with_log_volume": 2.35, "hydrostatic_bulk_modulus_GPa": 134}, "structure": {"cell": {"a": 5.41, "b": 5.415, "c": 12.275}, "sites": [["Sr", "2a", 0, 0, 0], ["Sr", "2a", 0, 0, 0.2802], ["Sr", "2b", 0.5, 0, 0.4964], ["La", "2b", 0.5, 0, 0.7773], ["Ni", "2a", 0, 0, 0.6367], ["Ni", "2b", 0.5, 0, 0.1359], ["O", "2a", 0, 0, 0.4815], ["O", "2a", 0, 0, 0.797], ["O", "2b", 0.5, 0, 0.2946], ["O", "2b", 0.5, 0, 0.9748], ["O", "8f", 0.2544, 0.2455, 0.6414]], "relaxed_in": "r²SCAN+U (U = 2.4 eV on Ni)", "starting_structure": "a calculated one from the Materials Project"}, "ground_state": {"method": "r²SCAN+U", "program": "dft", "energy_above_hull_meV_per_atom": 0, "magnetic_order": "ferromagnetic", "kind_of_order_is_decided_in_this_method": false}, "notes_on_the_results": {"notes": ["With 2% less and more volume (steps of 0.02 in ln V), and the shape and atoms relaxed, in the same magnetic order, the pressure changes by +2.81 and −2.54 GPa, which is a bulk modulus of 134 GPa. Each 1% of volume changes a by 0.34%, b by 0.34% and c by 0.32%.", "The integral of the spin density's size, which is 0.21 μB per atom, changes by −4.65% when squeezed and by +4.76% when stretched, so d ln m/d ln V is 2.35. The net moment doesn't change.", "The remaining notes are on the crystal's structure and ground state.", "The magnetic order is undecided, since the lowest states are too close to rank with confidence.", "The crystal comes out as a metal with its U, which suits insulators: a U favours moments, and an order of charges or orbitals that would open a gap can be missed."]}, "run_times": {"this_property": ["r²SCAN+U relaxation in a fixed cell, 6 runs (14 atoms, 504 k-points, spin-polarised): from 46 s (3 steps) to 2.6 min (4 steps) on 16 vCPUs (AMD EPYC), summing to 7.1 min."]}}